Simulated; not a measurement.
{"formula": "Y4IrAg", "space_group": "F-43m", "property": "orbital make-up of the electronic states", "method": {"name": "r²SCAN, with Löwdin's projections of the states", "program": "our DFT code", "known_error": "In our tests on 61 crystals, our DFT code and VASP agreed within 0.05 eV on a centre and 1 point on a share nine times in ten, but another choice of orbitals often changes a share by 10 to 60% of itself, and typically moves a centre by 0.1 eV, or by 0.3 for an early metal's d and 0.7 for a metal's p."}, "notes": ["Our DFT code projects the states on free atoms' orbitals, made orthogonal by Löwdin's method, and our own script averages over energy, so counts and shares are approximate.", "A shell's centre is the mean energy of the middle 80% of its filled states, over all its element's atoms, and its marks are the means around their 10% and 90% points. Its count includes its share of the bonds, so a formally empty shell has one too.", "Energies are from the Fermi level, and states are counted down to −12 eV, or −17 for Y 4d. A shell may have gaps between its marks, so its centre is a mean and needn't be a level. Weight in a distant band can pull a mark far out, and the centre too.", "Densities of states are of both spins, and are converged to about 5%, except beside narrow peaks and in dips. Those at the Fermi level are averaged over about 0.1 eV, so beside a steep edge they take in its tail.", "The rest of the states lies in shells that aren't named, such as most elements' outer s, or in no orbital, as between the atoms. Most metals' empty p shells aren't projected on, so their neighbours' counts and shares take in part of that weight.", "The d shell of Y is wide enough to take in part of the neighbours' states, so its weight in the filled states and at the Fermi level can be too high.", "These states are calculated without spin–orbit coupling, which would split Ir 5d."], "structure": {"cell": {"a": 13.518}, "sites": [["Y", "16e", 0.1013, 0.1013, 0.1013], ["Y", "24f", 0.3126, 0, 0], ["Y", "24g", 0.5607, 0.25, 0.25], ["Ir", "16e", 0.892, 0.892, 0.892], ["Ag", "16e", 0.3306, 0.3306, 0.3306]], "relaxed_in": "r²SCAN", "starting_structure": "a calculated one from the Alexandria database"}, "values": {"filled_shells": {"Y 4d": {"electrons_per_atom": 2.1, "centre_eV": -1.59, "lower_mark_eV": -3.7, "upper_mark_eV": -0.1}, "Ir 5d": {"electrons_per_atom": 8.1, "centre_eV": -2.77, "lower_mark_eV": -3.4, "upper_mark_eV": -1.8}, "Ag 4d": {"electrons_per_atom": 9.8, "centre_eV": -4.82, "lower_mark_eV": -5.3, "upper_mark_eV": -4.4}}, "states_at_the_fermi_level_per_eV_per_atom": 0.96, "mean_states_per_eV_per_atom_in_ranges_from_the_fermi_level": {"−1.5 to 0 eV": 0.71, "−0.3 to 0 eV": 1.22, "0 to 0.3 eV": 0.79, "0 to 1.5 eV": 0.93}, "shares_at_the_fermi_level_percent": {"Y 4d": 78, "Ir 5d": 4, "Ag 4d": 1, "the rest": 18}, "states_at_the_fermi_level_per_eV_per_atom_of_its_element": {"Y 4d": 1.12, "Ir 5d": 0.2, "Ag 4d": 0.047}}, "ground_state": {"method": "r²SCAN", "program": "our DFT code", "energy_above_hull_meV_per_atom": 12, "magnetic_order": "none"}, "notes_on_the_results": {"notes": ["Within 1.5 eV of the Fermi level the density of states, per eV and atom and averaged over about 0.1 eV, is highest (1.29) at +1.05 eV. Within 1.5 eV of the Fermi level it is lowest (0.31) at −0.95 eV."]}, "run_times": {"this_property": ["Our DFT code, r²SCAN single point with density of states (24 atoms, 5×5×5 k-mesh, 9×9×9 k-mesh for the density of states): 92 s on 16 vCPUs (Intel Xeon)."]}}